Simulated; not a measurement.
{"formula": "C4H8N6", "space_group": "P2_1/c", "property": "orbital make-up of the electronic states", "method": {"name": "r²SCAN+rVV10, with Löwdin's projections of the states", "program": "our DFT code", "known_error": "In our tests on 61 crystals, our DFT code and VASP agreed within 0.05 eV on a centre and 1 point on a share nine times in ten, but another choice of orbitals often changes a share by 10 to 60% of itself, and typically moves a centre by 0.1 eV, or by 0.3 for an early metal's d and 0.7 for a metal's p."}, "notes": ["Our DFT code projects the states on free atoms' orbitals, made orthogonal by Löwdin's method, and our own script averages over energy, so counts and shares are approximate.", "A shell's centre is the mean energy of the middle 80% of its filled states, over all its element's atoms, and its marks are the means around their 10% and 90% points. Its count includes its share of the bonds, so a formally empty shell has one too.", "What a shell has below the lowest energy that is counted, as in the 2s bands of N, O and F, is left out, so its count can be short.", "Energies are from the valence-band top, and states are counted down to −12 eV. A shell may have gaps between its marks, so its centre is a mean and needn't be a level. Weight in a distant band can pull a mark far out, and the centre too.", "The shares of the highest filled and the lowest empty state are means over any states that are degenerate with them. Those within 0.3 eV can differ, since a flatter band nearby can outweigh that state.", "The rest of the states lies in shells that aren't named, such as most elements' outer s, or in no orbital, as between the atoms.", "The remaining notes are on the crystal's structure and ground state.", "In a crystal of molecules, the gap in r²SCAN+rVV10 was typically 35 to 45% narrower than by G₀W₀ in our tests."], "structure": {"cell": {"a": 7.276, "b": 7.425, "c": 11.811, "beta": 98.54}, "sites": [["C", "4e", 0.114, 0.2414, 0.059], ["C", "4e", 0.1212, 0.1679, 0.2699], ["C", "4e", 0.1669, 0.1136, 0.156], ["C", "4e", 0.376, 0.727, 0.053], ["H", "4e", 0.0291, 0.6873, 0.2357], ["H", "4e", 0.0215, 0.1551, 0.584], ["H", "4e", 0.0497, 0.173, 0.9818], ["H", "4e", 0.1697, 0.0677, 0.3348], ["H", "4e", 0.1855, 0.2021, 0.7954], ["H", "4e", 0.239, 0.1937, 0.5373], ["H", "4e", 0.3856, 0.6518, 0.2211], ["H", "4e", 0.4812, 0.5009, 0.1287], ["N", "4e", 0.2512, 0.5387, 0.6542], ["N", "4e", 0.2867, 0.5325, 0.4477], ["N", "4e", 0.3007, 0.6058, 0.5557], ["N", "4e", 0.3499, 0.6532, 0.3861], ["N", "4e", 0.4059, 0.6963, 0.9457], ["N", "4e", 0.4099, 0.6159, 0.1414]], "relaxed_in": "r²SCAN+rVV10", "starting_structure": "a measured one from the Crystallography Open Database"}, "values": {"filled_shells": {"C 2p": {"electrons_per_atom": 2.6, "centre_eV": -5.04, "lower_mark_eV": -7.9, "upper_mark_eV": -2.4}, "H 1s": {"electrons_per_atom": 0.6, "centre_eV": -5.4, "lower_mark_eV": -8.6, "upper_mark_eV": -3.2}, "N 2p": {"electrons_per_atom": 3.3, "centre_eV": -4.55, "lower_mark_eV": -9.7, "upper_mark_eV": -0.8}}, "shares_within_0.3_eV_of_the_valence_band_top_percent": {"N 2p": 86, "C 2p": 11, "H 1s": 2, "the rest": 2}, "shares_within_0.3_eV_of_the_conduction_band_bottom_percent": {"N 2p": 56, "C 2p": 33, "H 1s": 7, "the rest": 4}, "shares_of_the_highest_filled_state_percent": {"N 2p": 87, "C 2p": 10, "H 1s": 2, "the rest": 1}, "shares_of_the_lowest_empty_state_percent": {"N 2p": 54, "C 2p": 33, "H 1s": 8, "the rest": 5}}, "ground_state": {"method": "r²SCAN+rVV10", "program": "our DFT code", "energy_above_hull_meV_per_atom": 265, "magnetic_order": "none"}, "run_times": {"this_property": ["Our DFT code, r²SCAN+rVV10 single point with density of states (72 atoms, 48 k-points, 320-point k-mesh for the density of states): 3.7 min on 16 vCPUs (Intel Xeon)."]}}